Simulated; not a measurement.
{"formula": "C24H28N2O6", "space_group": "P-1", "property": "Bader charges", "method": {"name": "r²SCAN+rVV10, with Bader's analysis of the density", "program": "our DFT code", "known_error": "In our tests on over 100 crystals, our DFT code's and VASP's mean charges of an element differed by 0.01 e in the median, and by about 0.3 e at most, in perchlorates, where our DFT code's match a calculation with all the electrons."}, "notes": ["Sites are numbered by element in the order of the structure's list, and are given only where an element's atoms differ by 0.05 e or more.", "A Bader charge is not an oxidation state: in a salt it's usually smaller, and in an alloy it also counts how the atoms share the space.", "Our own script averages the atoms' charges, and gives any maximum of the density on a bond between two like atoms of a non-metal or metalloid to those atoms.", "The remaining notes are on the crystal's structure and ground state.", "In a crystal of molecules, the gap in r²SCAN+rVV10 was typically 35 to 45% narrower than by G₀W₀ in our tests."], "structure": {"cell": {"a": 6.955, "b": 8.921, "c": 9.351, "alpha": 100.52, "beta": 101.96, "gamma": 107.99}, "sites": [["C", "2i", 0.0477, 0.4841, 0.1482], ["C", "2i", 0.125, 0.6345, 0.9638], ["C", "2i", 0.1727, 0.618, 0.1107], ["C", "2i", 0.1877, 0.8839, 0.5942], ["C", "2i", 0.2303, 0.1338, 0.7786], ["C", "2i", 0.2405, 0.0643, 0.635], ["C", "2i", 0.2747, 0.2995, 0.8312], ["C", "2i", 0.2951, 0.1681, 0.5409], ["C", "2i", 0.33, 0.3999, 0.7374], ["C", "2i", 0.3398, 0.3356, 0.5936], ["C", "2i", 0.3458, 0.0918, 0.1563], ["C", "2i", 0.3653, 0.2026, 0.305], ["H", "2i", -0.0017, 0.3743, 0.3069], ["H", "2i", 0.1465, 0.6862, 0.4246], ["H", "2i", 0.1844, 0.0507, 0.8468], ["H", "2i", 0.1816, 0.0135, 0.1], ["H", "2i", 0.2223, 0.739, 0.9351], ["H", "2i", 0.2171, 0.8754, 0.3823], ["H", "2i", 0.2641, 0.3505, 0.9425], ["H", "2i", 0.2662, 0.2759, 0.2897], ["H", "2i", 0.3093, 0.7086, 0.1968], ["H", "2i", 0.363, 0.5299, 0.7761], ["H", "2i", 0.3767, 0.4147, 0.5206], ["H", "2i", 0.4038, 0.1657, 0.0826], ["H", "2i", 0.4394, 0.0149, 0.1724], ["H", "2i", 0.5288, 0.2839, 0.3612], ["O", "2i", 0.0967, 0.4761, 0.2951], ["O", "2i", 0.1445, 0.8067, 0.6892], ["O", "2i", 0.2975, 0.0994, 0.4001], ["N", "2i", 0.1914, 0.8099, 0.4582]], "relaxed_in": "r²SCAN+rVV10", "starting_structure": "a measured one from the Crystallography Open Database"}, "values": {"mean_charges_e": {"C": 0.24, "H": 0.16, "O": -1.23, "N": -1.33}, "charges_of_unlike_sites_e": {"C1": 0.51, "C2": -0.04, "C3": -0.03, "C4": 1.53, "C5": -0.04, "C6": -0.03, "C7": -0.02, "C8": 0.53, "C9": -0.02, "C10": -0.02, "C11": -0.01, "C12": 0.45, "H1": 0.65, "H2": 0.5, "H3": 0.08, "H4": 0.02, "H5": 0.07, "H6": 0.49, "H7": 0.06, "H8": 0.06, "H9": 0.05, "H10": 0.05, "H11": 0.06, "H12": 0.03, "H13": 0.03, "H14": 0.03, "O1": -1.24, "O2": -1.27, "O3": -1.17}, "mean_basin_volumes_Å3": {"C": 9.8, "H": 5.7, "O": 15.3, "N": 15.1}}, "ground_state": {"method": "r²SCAN+rVV10", "program": "our DFT code", "energy_above_hull_meV_per_atom": 159, "magnetic_order": "none"}, "notes_on_the_results": {"notes": ["The remaining notes are on the crystal's structure and ground state.", "Its volume ends 9% smaller than in the measured structure from which it began. The calculation leaves out thermal and zero-point expansion."]}, "run_times": {"this_property": ["Our DFT code, r²SCAN+rVV10 single point with Bader charges (60 atoms, 84 k-points): 34 s on 16 vCPUs (AMD EPYC)."]}}